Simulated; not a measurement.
{"formula": "PdH2Br6", "space_group": "C2/c", "property": "relaxed structure and formation energy", "method": {"name": "r²SCAN+rVV10", "program": "dft", "known_error": "On molecular and organic crystals with hydrogen in our tests, none with a Hubbard U, it put 14 formation energies 0.1 eV per atom below their measured enthalpies, and made volumes 5% too small, on average. Its competing phases and elements may have used any of our builds. Put on one zero, their energies agreed within 0.13 meV per atom in nine of ten, but about one magnetic run in fifty ended in another state."}, "notes": ["The hull is built from a list of measured and predicted phases of these elements, in the same method. Most of those were relaxed by a learned potential and then loosely by DFT, which in a few left the potential's cell as it was.", "In our tests the cohesive energies of 22 transition metals missed by 0.4 eV per atom on average, and a compound carries its elements' errors in proportion.", "The formation energy leaves out zero-point energy, which matters with so much hydrogen.", "A label such as Br1 counts that element's sites, in the structure's order.", "The formation energy is relative to fcc Pd (ferromagnetic in r²SCAN+rVV10, unlike the real metal; the moments lower that metal by about 10 meV per Pd atom), H₂ molecules and solid Br₂.", "Our list of phases has no other structure of this formula, so none was compared."], "caution": "Some of these results are doubtful; see the notes after them.", "values": {"formation_energy_eV_per_atom": -0.149, "energy_above_hull_meV_per_atom": 124, "cohesive_energy_eV_per_atom": 2.15, "band_gap_eV": 1.02, "gap_is_direct": true, "least_direct_gap_eV": 1.02, "density_g_per_cm3": 3.94, "volume_Å3_per_atom": 27.5, "magnetic_order": "none", "dimensions_of_bonding": 1, "is_polar": false, "nearest_neighbours_Å": {"H–Br": 1.52, "Pd–Br": 2.44}, "neighbours": {"Pd": "4 Br (2 at 2.44 and 2 at 2.45 Å) [PdBr₄ square]", "H": "1 Br at 1.52 Å, facing 1 Br at 1.98 Å (Br–H···Br 163°)", "Br1": "1 Pd at 2.44 Å and 1 Br at 2.55 Å (Pd–Br–Br 100°)", "Br2": "1 H at 1.98 Å (bonded to another atom) and 1 Pd at 2.45 Å", "Br3": "1 H at 1.52 Å"}, "lowest_mixture_of_other_formulas": [{"formula": "HBr", "space_group": "Cmc2_1", "share_of_atoms": 0.444, "formation_energy_eV_per_atom": -0.264, "structure_is_from": "the Materials Project"}, {"formula": "PdBr3", "space_group": "C2/c", "share_of_atoms": 0.444, "formation_energy_eV_per_atom": -0.351, "structure_is_by_analogy": true}, {"formula": "Br2", "share_of_atoms": 0.111}], "energy_above_that_mixture_meV_per_atom": 124}, "structure": {"cell": {"a": 15.157, "b": 5.931, "c": 11.278, "beta": 102.47}, "sites": [["Pd", "4e", 0, 0.1359, 0.25], ["H", "8f", 0.1772, 0.3811, 0.3523], ["Br", "8f", 0.0462, 0.1617, 0.4704], ["Br", "8f", 0.1588, 0.1279, 0.2346], ["Br", "8f", 0.1647, 0.5471, 0.4498]], "relaxed_in": "r²SCAN+rVV10", "before_relaxation": {"source": "a calculated one from the Alexandria database", "space_group": "C2/c", "cell": {"a": 16.044, "b": 6.595, "c": 11.314, "beta": 98.37}, "sites": [["Pd", "4e", 0, 0.1368, 0.25], ["H", "8f", 0.1692, 0.3517, 0.345], ["Br", "8f", 0.0431, 0.1504, 0.4672], ["Br", "8f", 0.1498, 0.137, 0.2209], ["Br", "8f", 0.1603, 0.497, 0.449]]}}, "notes_on_the_results": {"notes": ["DFT reaches this structure both by itself and after a learned potential has taken the relaxation's first steps. No distortion of lower symmetry was looked for, except any that an order of spins or orbitals brings, so the crystal may be unstable against one.", "The strongest bonds, judged by their lengths, form chains and separate HBr groups, and the shortest contact between those is H–Br at 1.98 Å. Between atoms other than H it is Br–Br at 2.95 Å.", "No moments survive from a start with parallel spins.", "The band gap is direct, at the zone-boundary point k = (1, 0, 0). Here k is in the reciprocal axes of the conventional cell.", "In our tests on compounds of Rh, Ir, Pd, Pt or Au with oxygen or a halogen, so narrow a gap in r²SCAN+rVV10 was typically 45 to 65% narrower than HSE06's, which may itself be too wide."]}, "run_times": {"relaxation_and_ground_state": ["The learned potential PET-MAD, first guess at the structure, which DFT may not use (18 atoms): 16 s on 4 vCPUs (AMD EPYC).", "r²SCAN+rVV10 single point, 2 runs (18 atoms, spin-polarised): 13 s (24 k-points) and 26 s (16 k-points) on 16 vCPUs (Intel Xeon).", "r²SCAN+rVV10 relaxation, 4 runs (18 atoms): from 12 s (15 k-points, 5 steps) to 35 s (100 k-points, 2 steps) on 16 vCPUs (Intel Xeon), summing to 85 s.", "r²SCAN+rVV10 single point with band energies, 2 runs (18 atoms, 24 k-points): 3 s (bands at 14 k-points) and 11 s (bands at 63 k-points) on 16 vCPUs.", "Together these used 38 vCPU-minutes."]}}